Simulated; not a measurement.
{"formula": "Si2CN4", "space_group": "Aea2", "property": "a dopant's or impurity's charge states, levels and formation energy", "of": {"defect": "Ce on C's site"}, "series": ["Guests on C's site in Si2CN4 (Aea2)", "Ce on C's site in different crystals"], "results": {"r²SCAN": {"method": {"name": "r²SCAN supercell at one k-point, searched from several starting structures in PBEsol, corrected for its size, and set against HSE06's band edges", "program": "VASP 6.6.1 for the supercells and the alignment of the band edges, and our DFT code for the host's permittivities, gap in HSE06 and competing phases, with our own scripts for the search, the relaxations and the size correction", "known_error": "Levels of a 4f shell weren't checked against measurement. In r²SCAN, Eu's lay 1.1 and 2.9 eV nearer the valence band, in two crystals, than an empirical model of spectra puts them. Formation energies were checked only for 8 interstitial 3d metals in Si, and were 0.43 eV (16%) from measured ones on average, and mostly too low.", "formation_energies": "They are VASP's, and aren't shifted to our DFT code's, since no repeat in that code gave one. Only one of the host's elements is set by our DFT code's formation energy of the host. VASP's PAW files here are lighter, and on 247 binary compounds such files' formation energies differed from our DFT code's by 2% on average, but by up to 0.6 eV an ion in oxides."}, "values": {"stable_charges": null, "transition_levels": null, "formation_energy_with_fermi_level_at_valence_band_top_eV": null, "formation_energy_with_fermi_level_in_mid_gap_eV": null}}, "HSE06": {"method": {"name": "HSE06 supercell at one k-point, with the atoms relaxed from where r²SCAN left them after a search in PBEsol, and also from where the other hybrid did, and corrected for its size", "program": "Our DFT code, after the semilocal runs in VASP 6.6.1, with our own scripts for the search, the relaxations and the size correction", "known_error": "Levels of a 4f shell weren't checked against measurement. In r²SCAN, Eu's lay 1.1 and 2.9 eV nearer the valence band, in two crystals, than an empirical model of spectra puts them."}, "values": {"stable_charges": null, "transition_levels": null}}, "DD-RSH-CAM": {"method": {"name": "DD-RSH-CAM supercell at one k-point, with the atoms relaxed from where r²SCAN left them after a search in PBEsol, and also from where the other hybrid did, and corrected for its size", "program": "Our DFT code, after the semilocal runs in VASP 6.6.1, with our own scripts for the search, the relaxations and the size correction", "known_error": "Levels of a 4f shell weren't checked against measurement. In r²SCAN, Eu's lay 1.1 and 2.9 eV nearer the valence band, in two crystals, than an empirical model of spectra puts them."}, "values": {"stable_charges": null, "transition_levels": null}}}, "explaining_quantities": {"about": "These are for the first supercell, and the charges that came out stable, except those whose energy is only an estimate. Each functional relaxes from the last one's structure, and stops once it's predicted to gain under 8 meV more (16 in r²SCAN, after its first step), so distances may be a few hundredths of an Å off its own minimum, or still the last one's. One k-point can split bonds that should be equal, by as much as 6% for a soft centre in a narrow gap, and so a splitting of that size doesn't show a real distortion. A guest's move off its site may be false too. Orbitals are Kohn–Sham ones at the supercell's one k-point, which misses the band edges, and count from that functional's own valence-band top with no correction for the cell's charge, so they aren't transition levels. The nearest atoms needn't all be bonded.", "host_band_edges_on_r²SCAN's_structure_with_the_mean_potentials_aligned": {"r²SCAN": {"valence_band_top_eV": 0.0, "conduction_band_bottom_eV": 4.94}, "HSE06": {"valence_band_top_eV": -0.61, "conduction_band_bottom_eV": 5.17}}, "r²SCAN": {"moments_and_shares": "within VASP's atomic spheres", "nearest_atoms_of_the_replaced_atom_Å": {"N": [1.21, 1.21]}, "by_charge": {"+4": {"is_settled": false, "nearest_atoms_Å": {"N": [2.5, 2.59, 2.61, 2.63, 2.67, 2.79, 2.84, 3.05], "C": [2.66, 2.75, 2.98]}, "guest_off_its_site_Å": 2.3, "largest_move_of_a_host_atom_Å": 1.29, "the_cell's_moment_μB": 2, "moment_on_the_guest_μB": 1.14, "highest_filled_orbital": {"eV": 0.51, "percent_on_the_guest": 98}, "lowest_empty_orbital": {"eV": 1.57, "percent_on_the_guest": 97}}, "+3": {"is_settled": false, "nearest_atoms_Å": {"N": [2.42, 2.53, 2.64, 2.65, 2.69, 2.74, 2.91], "C": [2.7, 2.85]}, "guest_off_its_site_Å": 2.24, "largest_move_of_a_host_atom_Å": 1.28, "the_cell's_moment_μB": 1, "moment_on_the_guest_μB": 0.97, "highest_filled_orbital": {"eV": 0.92, "percent_on_the_guest": 98}, "lowest_empty_orbital": {"eV": 1.91, "percent_on_the_guest": 94}}, "+1": {"is_settled": false, "nearest_atoms_Å": {"N": [1.99, 2.0]}, "guest_off_its_site_Å": 1.75, "largest_move_of_a_host_atom_Å": 0.33, "the_cell's_moment_μB": 1, "moment_on_the_guest_μB": -0.07, "highest_filled_orbital": {"eV": 0.13, "percent_on_the_guest": 23}, "lowest_empty_orbital": {"eV": 1.25, "percent_on_the_guest": 44}}, "0": {"is_settled": false, "nearest_atoms_Å": {"N": [1.95]}, "guest_off_its_site_Å": 1.6, "largest_move_of_a_host_atom_Å": 0.4, "the_cell's_moment_μB": 0, "highest_filled_orbital": {"eV": 1.19, "percent_on_the_guest": 27}, "lowest_empty_orbital": {"eV": 3.01, "percent_on_the_guest": 100}}, "-1": {"is_settled": false, "nearest_atoms_Å": {"N": [2.01, 2.23]}, "guest_off_its_site_Å": 1.83, "largest_move_of_a_host_atom_Å": 1.43, "the_cell's_moment_μB": 1, "moment_on_the_guest_μB": 0.51, "highest_filled_orbital": {"eV": 2.23, "percent_on_the_guest": 62}, "lowest_empty_orbital": {"eV": 2.79, "percent_on_the_guest": 73}}, "-2": {"is_settled": false, "nearest_atoms_Å": {"N": [2.09, 2.32, 2.59]}, "guest_off_its_site_Å": 1.87, "largest_move_of_a_host_atom_Å": 1.5, "the_cell's_moment_μB": 2, "moment_on_the_guest_μB": 0.95, "highest_filled_orbital": {"percent_on_the_guest": 97}, "lowest_empty_orbital": {"eV": 4.17, "percent_on_the_guest": 9}}, "-4": {"is_settled": false, "nearest_atoms_Å": {"N": [2.04, 2.07, 2.55], "C": [2.44]}, "guest_off_its_site_Å": 1.32, "largest_move_of_a_host_atom_Å": 1.08, "the_cell's_moment_μB": 0, "highest_filled_orbital": {"eV": 2.78, "percent_on_the_guest": 33}, "lowest_empty_orbital": {"eV": 3.78, "percent_on_the_guest": 66}}}}, "HSE06": {"moments_and_shares": "Hirshfeld's and Voronoi's, in our DFT code", "nearest_atoms_of_the_replaced_atom_Å": {"N": [1.2, 1.2]}, "by_charge": {"+4": {"is_settled": false, "nearest_atoms_Å": {"N": [2.49, 2.58, 2.59, 2.61, 2.66, 2.79, 2.81, 3.08], "C": [2.65, 2.75, 2.99]}, "guest_off_its_site_Å": 2.29, "largest_move_of_a_host_atom_Å": 1.32, "the_cell's_moment_μB": 2, "moment_on_the_guest_μB": 1.19, "highest_filled_orbital": {"eV": 0.38, "percent_on_the_guest": 14}, "lowest_empty_orbital": {"eV": 2.88, "percent_on_the_guest": 22}}, "+3": {"is_settled": false, "nearest_atoms_Å": {"N": [2.43, 2.52, 2.62, 2.63, 2.66, 2.72, 2.92], "C": [2.69, 2.85]}, "guest_off_its_site_Å": 2.25, "largest_move_of_a_host_atom_Å": 1.28, "the_cell's_moment_μB": 1, "moment_on_the_guest_μB": 1.04, "highest_filled_orbital": {"eV": 0.86, "percent_on_the_guest": 16}, "lowest_empty_orbital": {"eV": 3.44, "percent_on_the_guest": 18}}, "+1": {"is_settled": false, "nearest_atoms_Å": {"N": [1.88, 2.08]}, "guest_off_its_site_Å": 1.72, "largest_move_of_a_host_atom_Å": 0.36, "the_cell's_moment_μB": 1, "moment_on_the_guest_μB": 0.0, "highest_filled_orbital": {"eV": 0.08, "percent_on_the_guest": 8}, "lowest_empty_orbital": {"eV": 2.39, "percent_on_the_guest": 21}}, "0": {"is_settled": false, "nearest_atoms_Å": {"N": [1.92, 1.92]}, "guest_off_its_site_Å": 1.56, "largest_move_of_a_host_atom_Å": 0.39, "the_cell's_moment_μB": 0, "highest_filled_orbital": {"eV": 1.2, "percent_on_the_guest": 13}, "lowest_empty_orbital": {"eV": 4.89, "percent_on_the_guest": 84}}, "-1": {"is_settled": false, "nearest_atoms_Å": {"N": [2.04, 2.29]}, "guest_off_its_site_Å": 1.76, "largest_move_of_a_host_atom_Å": 1.52, "the_cell's_moment_μB": 1, "moment_on_the_guest_μB": 1.0, "highest_filled_orbital": {"eV": 2.2, "percent_on_the_guest": 96}, "lowest_empty_orbital": {"eV": 5.51, "percent_on_the_guest": 9}}, "-2": {"is_settled": false, "nearest_atoms_Å": {"N": [2.08, 2.32]}, "guest_off_its_site_Å": 1.83, "largest_move_of_a_host_atom_Å": 1.53, "the_cell's_moment_μB": 2, "moment_on_the_guest_μB": 1.04, "highest_filled_orbital": {"eV": 2.56, "percent_on_the_guest": 97}, "lowest_empty_orbital": {"eV": 5.05, "percent_on_the_guest": 3}}}}, "DD-RSH-CAM": {"moments_and_shares": "Hirshfeld's and Voronoi's, in our DFT code", "nearest_atoms_of_the_replaced_atom_Å": {"N": [1.19, 1.19]}, "by_charge": {"+4": {"is_settled": false, "nearest_atoms_Å": {"N": [2.5, 2.57, 2.58, 2.64, 2.68, 2.78, 2.78], "C": [2.65, 2.77, 2.99]}, "guest_off_its_site_Å": 2.24, "largest_move_of_a_host_atom_Å": 1.46, "the_cell's_moment_μB": 2, "moment_on_the_guest_μB": 1.16, "highest_filled_orbital": {"eV": 0.28, "percent_on_the_guest": 10}, "lowest_empty_orbital": {"eV": 4.55, "percent_on_the_guest": 27}}, "+3": {"is_settled": false, "nearest_atoms_Å": {"N": [2.53, 2.54, 2.65, 2.65, 2.67, 2.82, 2.9], "C": [2.7, 2.92, 3.05], "Si": [3.09]}, "guest_off_its_site_Å": 2.12, "largest_move_of_a_host_atom_Å": 1.63, "the_cell's_moment_μB": 1, "moment_on_the_guest_μB": 1.14, "highest_filled_orbital": {"eV": 1.09, "percent_on_the_guest": 17}, "lowest_empty_orbital": {"eV": 5.03, "percent_on_the_guest": 22}}, "+1": {"is_settled": false, "nearest_atoms_Å": {"N": [1.84, 2.12]}, "guest_off_its_site_Å": 1.68, "largest_move_of_a_host_atom_Å": 0.41, "the_cell's_moment_μB": 1, "moment_on_the_guest_μB": 0.01, "highest_filled_orbital": {"eV": 0.17, "percent_on_the_guest": 7}, "lowest_empty_orbital": {"eV": 4.57, "percent_on_the_guest": 16}}, "0": {"is_settled": false, "nearest_atoms_Å": {"N": [1.9, 1.91]}, "guest_off_its_site_Å": 1.53, "largest_move_of_a_host_atom_Å": 0.4, "the_cell's_moment_μB": 0, "highest_filled_orbital": {"eV": 1.29, "percent_on_the_guest": 9}, "lowest_empty_orbital": {"eV": 7.25, "percent_on_the_guest": 34}}, "-1": {"is_settled": false, "nearest_atoms_Å": {"N": [2.04, 2.29]}, "guest_off_its_site_Å": 1.71, "largest_move_of_a_host_atom_Å": 1.51, "the_cell's_moment_μB": 1, "moment_on_the_guest_μB": 1.01, "highest_filled_orbital": {"eV": 1.4, "percent_on_the_guest": 6}, "lowest_empty_orbital": {"eV": 7.27, "percent_on_the_guest": 4}}, "-2": {"is_settled": false, "nearest_atoms_Å": {"N": [2.09, 2.32]}, "guest_off_its_site_Å": 1.78, "largest_move_of_a_host_atom_Å": 1.51, "the_cell's_moment_μB": 2, "moment_on_the_guest_μB": 1.04, "highest_filled_orbital": {"eV": 2.16, "percent_on_the_guest": 3}, "lowest_empty_orbital": {"eV": 6.82, "percent_on_the_guest": 3}}, "-4": {"is_settled": false, "nearest_atoms_Å": {"N": [2.0, 2.01], "C": [2.4]}, "guest_off_its_site_Å": 1.26, "largest_move_of_a_host_atom_Å": 1.07, "the_cell's_moment_μB": 0, "highest_filled_orbital": {"eV": 3.04, "percent_on_the_guest": 12}, "lowest_empty_orbital": {"eV": 6.55, "percent_on_the_guest": 7}}}}}, "structure": {"host": {"relaxed_in": "r²SCAN", "relaxed_by": "our DFT code", "cell": {"a": 5.467, "b": 13.926, "c": 4.85}, "sites": [["Si", "8b", 0.097, 0.2023, 0], ["C", "4a", 0, 0, 0.0491], ["N", "8b", 0.0282, 0.0856, 0.0553], ["N", "8b", 0.1257, 0.228, 0.6543]], "starting_structure": "a calculated one from the Materials Project"}, "defect_in_r²SCAN": {"supercell_vectors_Å": [[10.935, 0.0, 0.0], [5.467, -6.963, -7.274], [5.467, 6.963, -7.274]], "the_16_nearest_atoms_from_the_guest_by_charge_Å": {"+4, not settled": [["N", -2.41, -0.65, -0.12], ["N", 0.02, 1.5, 2.11], ["N", -0.29, -0.8, -2.47], ["N", 2.5, -0.81, -0.15], ["C", 2.62, 0.41, -0.19], ["N", -0.11, 0.45, 2.63], ["C", -0.2, 0.4, -2.71], ["N", 2.3, 1.58, -0.14], ["N", -0.85, -2.69, 0.31], ["C", -2.93, 0.48, -0.17], ["N", -0.07, 1.59, -2.6], ["Si", -2.44, -2.36, -0.44], ["N", 0.44, 3.52, 0.31], ["N", -3.23, 1.63, -0.13], ["Si", -0.86, -2.94, 1.98], ["Si", -0.75, -2.44, -2.86]], "+3, not settled": [["N", -0.05, 1.46, 1.94], ["N", -2.46, -0.53, -0.24], ["N", 2.55, -0.68, -0.22], ["N", -0.32, -0.66, -2.54], ["N", -0.86, -2.54, 0.21], ["C", 2.63, 0.54, -0.31], ["N", -0.35, 0.55, 2.66], ["C", -0.21, 0.53, -2.79], ["N", 2.33, 1.71, -0.29], ["C", -2.97, 0.6, -0.28], ["Si", -0.77, -2.29, 1.93], ["N", -0.06, 1.72, -2.75], ["Si", -2.43, -2.24, -0.53], ["N", 0.42, 3.6, 0.22], ["Si", 0.31, -3.67, -0.53], ["N", -3.28, 1.75, -0.23]], "+1, not settled": [["N", 0.0, 1.3, -1.51], ["N", 0.06, -1.35, -1.47], ["N", 2.42, 1.11, 0.58], ["N", -2.41, -1.24, 0.63], ["C", -2.76, -0.07, 0.68], ["C", 2.83, -0.04, 0.65], ["C", 0.06, -0.05, 3.09], ["N", -2.85, 1.13, 0.75], ["N", 0.15, 1.15, 3.03], ["N", -0.04, -1.25, 3.02], ["N", 3.03, -1.22, 0.76], ["N", 0.7, 3.11, 1.15], ["N", -0.62, -3.21, 1.16], ["Si", 0.55, 2.83, -1.98], ["Si", -0.46, -2.89, -1.97], ["Si", 2.23, 2.82, 0.4]], "0, not settled": [["N", 0.0, 1.41, -1.33], ["N", 0.04, -1.44, -1.31], ["N", 2.46, 1.15, 0.7], ["N", -2.47, -1.25, 0.76], ["C", -2.77, -0.08, 0.83], ["C", 2.83, 0.0, 0.81], ["C", 0.04, -0.04, 3.21], ["N", -2.88, 1.12, 0.93], ["N", 3.03, -1.18, 0.94], ["N", 0.14, 1.16, 3.19], ["N", -0.05, -1.25, 3.17], ["Si", 0.52, 2.9, -1.8], ["Si", -0.46, -2.93, -1.8], ["N", 0.7, 3.16, 1.32], ["N", -0.63, -3.24, 1.32], ["Si", 2.21, 2.85, 0.54]], "-1, not settled": [["N", 1.8, 0.9, -0.06], ["N", 0.53, -2.02, 0.8], ["N", -1.07, 0.9, -2.2], ["N", -0.73, -1.46, -2.14], ["C", -1.0, -0.31, -2.6], ["N", -1.06, 0.91, 2.45], ["C", -0.99, -0.29, 2.76], ["N", -1.57, 2.84, 0.6], ["N", -0.86, -1.46, 2.94], ["Si", 2.33, 2.46, -0.19], ["N", -3.39, 0.91, 0.13], ["Si", 1.04, -3.41, -0.03], ["C", -3.67, -0.26, 0.1], ["Si", -0.27, -3.03, 2.08], ["Si", -1.46, 2.55, 2.31], ["N", 1.16, 3.55, 0.59]], "-2, not settled": [["N", 1.92, 0.81, -0.05], ["N", 0.49, -2.12, 0.81], ["N", -1.08, 0.8, -2.22], ["N", -0.76, -1.51, -2.13], ["N", -1.04, 0.82, 2.48], ["C", -1.0, -0.39, -2.74], ["C", -0.94, -0.38, 2.79], ["N", -1.53, 2.75, 0.61], ["Si", 2.38, 2.36, -0.18], ["N", -0.81, -1.55, 3.01], ["N", -3.41, 0.85, 0.14], ["Si", 1.04, -3.49, -0.02], ["Si", -1.43, 2.46, 2.32], ["C", -3.65, -0.33, 0.1], ["N", 1.19, 3.48, 0.58], ["Si", -0.24, -3.11, 2.08]], "-4, not settled": [["N", 0.01, -1.36, 1.53], ["N", 0.19, 1.48, 1.44], ["C", -2.24, 0.46, -0.87], ["N", -2.23, -0.88, -0.88], ["C", 2.0, 0.19, -1.91], ["N", 2.42, -0.99, -1.49], ["N", 2.39, 1.32, -1.36], ["Si", -0.49, -2.84, 1.11], ["C", 0.73, 0.19, -3.01], ["Si", 0.55, 3.02, 1.12], ["N", -0.73, -3.19, -0.6], ["N", 0.16, -0.96, -3.26], ["Si", -2.18, -2.48, -1.29], ["N", 0.73, 3.47, -0.59], ["N", -3.25, 1.23, -1.19], ["N", 0.35, 1.35, -3.48]]}}}, "notes": {"on all the methods": ["Charges from +4 to −4 were calculated, in a supercell of 84 atoms whose images lie 10.9 Å apart. There, at one mean-value k-point, away from Γ, VASP relaxed 44 defect structures with PBEsol, and then, with r²SCAN, the best at each charge that the defect held. A relaxation stops, often at its first step in the second functional, once it is predicted to gain under 4 meV more in the first or 8 meV in the second (16 after its first step), and that gain is counted. One that runs out of steps may have up to 50 meV left. The size correction (after Kumagai and Oba) uses a static permittivity of 5.0 to 8.9 by axis.", "At a charge of +3 it has moved so far that it is really an interstitial beside a vacancy.", "An electron that might trap itself beside it wasn't sought.", "Only the nearest neighbours are listed, so longer bonds may be left out.", "Every value leaves out spin–orbit coupling, which in r²SCAN hardly changes the host's gap.", "The host was relaxed with its symmetry kept. On a coarser k-mesh that both codes took, VASP's gap with the supercell's PAW files differs from our DFT code's in HSE06 by +0.001 eV (+0.0%), and in DD-RSH-CAM by +0.026 eV (+0.4%).", "DD-RSH-CAM's share of exact exchange comes from the electronic permittivity in r²SCAN, and wasn't made self-consistent. Fitted to the screening in the random-phase approximation on r²SCAN's bands, its inverse range is 1.31 Å⁻¹.", "The search can miss a lower structure. In the quickest 59 settled defects of a random sample, twelve further random starting structures at each charge that they held lowered the least energy at some Fermi level by over 0.1 eV in 8, in r²SCAN's first supercell, and by up to 1.3 eV (26% of that gap). This record's search had no such random structures.", "To scale any error here, 0.1 eV is 1.7% of this crystal's gap in HSE06. The tests and other runs of ours that the methods' notes cite mostly used earlier builds of the programs."], "on r²SCAN": ["The band edges are HSE06's, by our DFT code, 5.8 eV apart, with the top placed by VASP. Aligned by the mean electrostatic potential, HSE06's valence-band top lies 0.61 eV below r²SCAN's, and its conduction-band bottom 0.23 eV above r²SCAN's, whose gap is 4.94 eV with the supercell's settings. Unless it is said below, a deep level stays put while those edges move, so its depth changes by that edge's shift.", "The defect's levels aren't settled, since at a charge of −4 a rearrangement reached the far half of the cell. Started from the same rearrangement, the perfect supercell gains nothing that matters in PBEsol, so the rearrangement is the defect's own, and reaches too far for this cell.", "The study goes on without counting those runs of the defect, so none of the numbers below is settled. As the Fermi level rises through the gap, the defect's charge goes from +4 to +3, then +1, then 0, then −1, then −2, then −4. (+4/+3) lies 0.24 eV above the valence-band top and 5.54 eV below the conduction-band bottom. (+3/+1) lies 0.90 eV above the valence-band top and 4.87 eV below the conduction-band bottom. It takes more than one electron at once (negative U), and there the charge +2 lies 0.31 eV higher. (+1/0) lies 1.57 eV above the valence-band top and 4.20 eV below the conduction-band bottom. (0/−1) lies 4.21 eV above the valence-band top and 1.56 eV below the conduction-band bottom. (−1/−2) lies 4.34 eV above the valence-band top and 1.44 eV below the conduction-band bottom. (−2/−4) lies 5.67 eV above the valence-band top and 0.10 eV below the conduction-band bottom. It takes more than one electron at once (negative U), and there the charge −3 lies 0.11 eV higher.", "At a charge of 0, it has 2 N at 1.95 Å, where C had 2 N at 1.20 Å, and lies 1.6 Å off the site. At a charge of −1, with one unpaired electron and 61% of the atoms' spin on one Ce, it has 2 N at 2.01 to 2.23 Å, where C had 2 N at 1.20 Å, and lies 1.8 Å off the site, and one N atom has moved 1.4 Å away from the defect's site. At a charge of +1, with one unpaired electron and 77% of the atoms' spin on two N, it has 2 N at 2.00 Å, where C had 2 N at 1.20 Å, and lies 1.8 Å off the site. At a charge of −2, with two unpaired electrons and 61% of the atoms' spin on one Ce, it has 2 N at 2.09 to 2.32 Å, where C had 2 N at 1.20 Å, and lies 1.9 Å off the site, and one N atom has moved 1.5 Å away from the defect's site. At a charge of +3, with one unpaired electron and 94% of the atoms' spin on one Ce, it has 7 N at 2.42 to 2.91 Å and 2 C at 2.70 to 2.85 Å, where C had 2 N at 1.20 Å, and lies 2.2 Å off the site, and one N atom has moved 1.3 Å off its site, and two N have formed a bond of 1.20 Å.", "By these energies the crystal can't form from N₂ at 1000 K and 1 bar (−1.03 eV for N), so, of the growths that its competing phases allow, the one that needs the least of that gas is taken, whether or not it is the best. These energies put the crystal 82 meV per atom above its competing phases of other formulas, so it is taken as level with them, which narrows the chemical potentials' range or fixes them.", "At a charge of +1 the defect can capture an electron from the conduction-band bottom, which frees 4.20 eV. Its luminescence isn't settled, since its levels aren't, so these numbers are only for information. The atoms then move, by 2.5 amu^½ Å in mass-weighted distance, and give 0.70 eV to phonons, so the emission peaks at 3.51 eV. Of that relaxation, 0.26 eV is the correction for the cell's size, mostly for the ions' polarisation beyond it. The motion and its forces are only those within the cell. By the forces that set off that motion, the phonons' mean energy is 84 meV, and so the Huang–Rhys factor is 8.3. That makes the band 0.57 eV wide at half its height in the cold, and 0.59 eV at 300 K. The two states' parabolas cross 4.4 eV up, which is the classical barrier to capture without light. Any error in HSE06's gap passes into these energies.", "At a charge of −4 at least one starting structure didn't settle, or moved atoms too far out for this cell, and is left out. Where Ce has a partly filled d or f shell, its levels are less sure, since r²SCAN misplaces such a shell. The spin isn't settled, since with no unpaired electrons the charge of −2 lies only about 0.07 eV higher than with two; and with two unpaired electrons the charge of −4 lies only about 0.07 eV higher than with none. Spin–orbit coupling is left out, though it is strong in the f shell of Ce. That near the valence-band top, and at so high a charge, (+4/+3) may not lie in the gap at all, given the error of the correction for the cell's size. That near the conduction-band bottom, and at so high a charge, (−2/−4) may not lie in the gap at all, given the error of the correction for the cell's size. The search stops at a charge of −4, though the defect may have room for more electrons. So a level may be missing, and the formation energy too high where the Fermi level is high.", "These further numbers aren't settled. Another state at a charge of −4 isn't counted, since a rearrangement reached the far half of the cell. If it is counted, then by r²SCAN's own states, at +4, +3, +2, +1, 0, −1, −2, −3 and −4, (−2/−4) lies 0.67 eV below the conduction-band bottom.", "The chemical potentials rest on energies at 0 K in r²SCAN, by our DFT code, of the elements, the host and any competing phases, each relaxed within its symmetry and searched for lower magnetic states in small cells. Those phases were picked from lists of known and predicted crystals by earlier calculations and learned potentials' estimates, so one may have been missed. Unmeasured cells that seem to be only the host with a little of the guest weren't counted.", "The formation energy depends only on the difference between the two chemical potentials, and other pairs may give the same.", "The potentials depend on a compound of which our lists have no measured structure. If it isn't really so stable, the defect would usually cost less."], "on HSE06": ["The defect's levels aren't settled, since at a charge of −4 a rearrangement reached the far half of the cell. Started from the same rearrangement, the perfect supercell gains nothing that matters in PBEsol, so the rearrangement is the defect's own, and reaches too far for this cell. The study goes on without counting those runs of the defect, so none of the numbers below is settled.", "Our DFT code then relaxed the perfect cell and 14 of the defect's structures in HSE06, on the same lattice. The perfect cell's atoms moved by up to 0.01 Å, which gained 0.07 eV, and the defect's structures were given the same moves beforehand. The valence-band top and the gap of 5.78 eV are HSE06's by our DFT code for the crystal's own cell, whose atoms were relaxed likewise, but on a k-mesh and with its symmetry kept. That widened the gap by 0.01 eV.", "At each structure's end our DFT code searched for a lower electronic state, with the net spin free. The atoms were held in that search, so it can miss a state that is lower only once they have moved. At a charge of +2 the state that counts is that search's, with opposed moments and no net spin, and lies 0.55 eV below the state with no net spin from which the search began, which is part of its gain on relaxing.", "At a charge of +3 the defect was also relaxed from the structure and spin that it has in DD-RSH-CAM, which gave no clearly lower state that it holds tightly.", "As the Fermi level rises through the gap, the defect's charge goes from +4 to +3, then +1, then 0, then −1, then −2. (+4/+3) lies 0.34 eV above the valence-band top and 5.44 eV below the conduction-band bottom. (+3/+1) lies 1.19 eV above the valence-band top and 4.59 eV below the conduction-band bottom.", "Counting from the valence-band top, the study from r²SCAN's energies, in HSE06's gap of 5.77 eV on r²SCAN's structure, has (+4/+3) at 0.24 eV; (+3/+1) at 0.90 eV; (+1/0) at 1.57 eV; (0/−1) at 4.21 eV; (−1/−2) at 4.34 eV; (−2/−4) at 5.67 eV.", "At a charge of 0, it has 2 N at 1.92 Å, where C had 2 N at 1.20 Å, and lies 1.6 Å off the site. At a charge of +1, with one unpaired electron and 66% of the atoms' spin on one N, it has 2 N at 1.88 to 2.08 Å, where C had 2 N at 1.20 Å, and lies 1.7 Å off the site. At a charge of −1, with one unpaired electron and 98% of the atoms' spin on one Ce, it has 2 N at 2.04 to 2.29 Å, where C had 2 N at 1.20 Å, and lies 1.8 Å off the site, and one N atom has moved 1.5 Å away from the defect's site. At a charge of −2, with two unpaired electrons and 78% of the atoms' spin on one Ce and one C, it has 2 N at 2.08 to 2.32 Å, where C had 2 N at 1.20 Å, and lies 1.8 Å off the site, and one N atom has moved 1.5 Å away from the defect's site. At a charge of +3, with one unpaired electron and 75% of the atoms' spin on one Ce, it has 7 N at 2.43 to 2.92 Å and 2 C at 2.69 to 2.85 Å, where C had 2 N at 1.20 Å, and lies 2.3 Å off the site, and one N atom has moved 1.3 Å off its site, and two N have formed a bond of 1.18 Å.", "The defect's own relaxation in HSE06 gained 0.05 eV at +4, 0.05 eV at +3, 0.62 eV at +2, 0.07 eV at +1, 0.03 eV at 0, 0.85 eV at −1, 0.05 eV at −2, 0.04 eV at −3 and 0.04 eV at −4.", "Its luminescence isn't settled, since its levels aren't, so these numbers are only for information. Of that relaxation, 0.26 eV is the correction for the cell's size, mostly for the ions' polarisation beyond it. The motion and its forces are only those within the cell. An atom moves by 1.5 Å or more, even to the nearest copy of the final structure. By the forces that set off that motion, the phonons' mean energy is 66 meV, and so the Huang–Rhys factor is 24. That makes the band 0.76 eV wide at half its height in the cold, and 0.82 eV at 300 K. The two states' parabolas cross 0.63 eV up, which is the classical barrier to capture without light. Any error in HSE06's gap passes into these energies.", "At a charge of −4 at least one starting structure didn't settle, or moved atoms too far out for this cell, and is left out. Where Ce has a partly filled d or f shell, its levels are less sure, since its starting structures and spins come from semilocal functionals, and a hybrid too can misplace such a shell. Spin–orbit coupling is left out, though it is strong in the f shell of Ce.", "These further numbers aren't settled. Another state at a charge of −4 isn't counted, since a rearrangement reached the far half of the cell before the hybrid's own relaxation. If it is counted, then by HSE06's own states, at +4, +3, +2, +1, 0, −1, −2, −3 and −4, (−2/−4) lies 0.42 eV below the conduction-band bottom."], "on DD-RSH-CAM": ["The defect's levels aren't settled, since at a charge of −4 a rearrangement reached the far half of the cell. Started from the same rearrangement, the perfect supercell gains nothing that matters in PBEsol, so the rearrangement is the defect's own, and reaches too far for this cell. The study goes on without counting those runs of the defect, so none of the numbers below is settled.", "Our DFT code then relaxed the perfect cell and 15 of the defect's structures in DD-RSH-CAM, on the same lattice. The perfect cell's atoms moved by up to 0.05 Å, which gained 0.36 eV, and the defect's structures were given the same moves beforehand. The valence-band top and the gap of 7.46 eV are DD-RSH-CAM's by our DFT code for the crystal's own cell, whose atoms were relaxed likewise, but on a k-mesh and with its symmetry kept. That widened the gap by 0.04 eV. DD-RSH-CAM's share of exact exchange falls from 100% at short range to 30% at long range, which is the inverse of the crystal's electronic permittivity, and is half way between at 0.4 Å.", "At each structure's end our DFT code searched for a lower electronic state, with the net spin free. The atoms were held in that search, so it can miss a state that is lower only once they have moved. For the states that count it found none more than 0.03 eV lower.", "At a charge of +3 the defect was also relaxed from the structure and spin that it has in HSE06, which gave no clearly lower state that it holds tightly. At a charge of +2 the defect was also relaxed from the structure and spin that it has in HSE06, which gave the state that counts, whose gain on relaxing is from there.", "As the Fermi level rises through the gap, the defect's charge goes from +4 to +3, then +1, then 0, then −1, then −2, then −4. (+4/+3) lies 1.42 eV above the valence-band top and 6.04 eV below the conduction-band bottom. (+3/+1) lies 2.22 eV above the valence-band top and 5.24 eV below the conduction-band bottom. It takes more than one electron at once (negative U), and there the charge −3 lies 0.62 eV higher.", "Counting from the valence-band top, the study from r²SCAN's energies, in HSE06's gap of 5.8 eV, has (+4/+3) at 0.24 eV; (+3/+1) at 0.90 eV; (+1/0) at 1.57 eV; (0/−1) at 4.21 eV; (−1/−2) at 4.34 eV; (−2/−4) at 5.67 eV. That puts (+4/+3) 5.54 eV, (+3/+1) 4.87 eV, (+1/0) 4.20 eV, (0/−1) 1.56 eV, (−1/−2) 1.44 eV and (−2/−4) 0.10 eV below HSE06's conduction-band bottom.", "At a charge of 0, it has 2 N at 1.91 Å, where C had 2 N at 1.19 Å, and lies 1.5 Å off the site. At a charge of +1, with one unpaired electron and 75% of the atoms' spin on one N, it has 2 N at 1.84 to 2.12 Å, where C had 2 N at 1.19 Å, and lies 1.7 Å off the site. At a charge of −1, with one unpaired electron and 98% of the atoms' spin on one Ce, it has 2 N at 2.04 to 2.29 Å, where C had 2 N at 1.19 Å, and lies 1.7 Å off the site, and one N atom has moved 1.5 Å away from the defect's site. At a charge of −2, with two unpaired electrons and 79% of the atoms' spin on one Ce and one C, it has 2 N at 2.09 to 2.32 Å, where C had 2 N at 1.19 Å, and lies 1.8 Å off the site, and one N atom has moved 1.5 Å away from the defect's site. At a charge of +3, with one unpaired electron and 65% of the atoms' spin on one Ce and one N, it has 7 N at 2.53 to 2.90 Å, 3 C at 2.70 to 3.05 Å and 1 Si at 3.09 Å, where C had 2 N at 1.19 Å and 1 Si at 2.87 Å, and lies 2.1 Å off the site, and one N atom has moved 1.6 Å off its site, and two N have formed a bond of 1.15 Å.", "The defect's own relaxation in DD-RSH-CAM gained 0.19 eV at +4, 0.37 eV at +3, 0.07 eV at +2, 0.29 eV at +1, 0.11 eV at 0, 1.31 eV at −1, 0.26 eV at −2, 0.25 eV at −3 and 0.23 eV at −4.", "Its luminescence isn't settled, since its levels aren't, so these numbers are only for information. Of that relaxation, 0.27 eV is the correction for the cell's size, mostly for the ions' polarisation beyond it. The motion and its forces are only those within the cell. An atom moves by 1.5 Å or more, even to the nearest copy of the final structure. By the forces that set off that motion, the phonons' mean energy is 69 meV, and so the Huang–Rhys factor is 28. That makes the band 0.86 eV wide at half its height in the cold, and 0.92 eV at 300 K. The two states' parabolas cross 0.77 eV up, which is the classical barrier to capture without light. Any error in DD-RSH-CAM's gap passes into these energies.", "At a charge of −4 at least one starting structure didn't settle, or moved atoms too far out for this cell, and is left out. Where Ce has a partly filled d or f shell, its levels are less sure, since its starting structures and spins come from semilocal functionals, and a hybrid too can misplace such a shell. Spin–orbit coupling is left out, though it is strong in the f shell of Ce. The search stops at a charge of −4, though the defect may have room for more electrons. So a level may be missing where the Fermi level is high.", "These further numbers aren't settled. Another state at a charge of −4 isn't counted, since a rearrangement reached the far half of the cell before the hybrid's own relaxation. If it is counted, then by DD-RSH-CAM's own states, at +4, +3, +2, +1, 0, −1, −2, −3 and −4, (−2/−4) lies 0.88 eV below the conduction-band bottom."]}, "run_times": ["HSE06 single point, with a search for lower states, in our DFT code, 2 runs (84 atoms): 262 to 367 s each on 8 vCPUs (AMD EPYC, Intel Xeon).", "HSE06 relaxation, with a search for lower states, in our DFT code, 16 runs (84 atoms): 236 to 5,512 s each on 8 vCPUs (AMD EPYC, Intel Xeon).", "HSE06 band edges of the host in our DFT code (14 atoms): 15 s on 16 vCPUs (AMD EPYC).", "HSE06 relaxation of the host's own cell in our DFT code (14 atoms): 46 s on 8 vCPUs (Intel Xeon).", "HSE06 band edges of the host in our DFT code (14 atoms): 40 s on 8 vCPUs (AMD EPYC).", "DD-RSH-CAM single point, with a search for lower states, in our DFT code, 2 runs (84 atoms): 283 to 290 s each on 8 vCPUs (AMD EPYC, Intel Xeon).", "DD-RSH-CAM relaxation, with a search for lower states, in our DFT code, 18 runs (84 atoms): 471 to 25,333 s each on 8 vCPUs (AMD EPYC, Intel Xeon).", "DD-RSH-CAM band edges of the host in our DFT code (14 atoms): 22 s on 16 vCPUs (AMD EPYC).", "DD-RSH-CAM relaxation of the host's own cell in our DFT code (14 atoms): 86 s on 8 vCPUs (AMD EPYC).", "DD-RSH-CAM band edges of the host in our DFT code (14 atoms): 120 s on 8 vCPUs (Intel Xeon)."]}